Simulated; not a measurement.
{"formula": "SbTeSe4", "space_group": "P2/m", "property": "relaxed structure and formation energy", "method": {"name": "r²SCAN+rVV10", "program": "our DFT code", "known_error": "On layered crystals in our tests, it missed measured formation enthalpies by 0.08 eV per atom and volumes by 1.9% on average. Its competing phases and elements may have used one too. Put on one zero, their energies agreed within 0.13 meV per atom in nine of ten, but about one magnetic run in fifty ended in another state."}, "notes": ["A learned potential took the relaxation's first steps, and DFT finished it. No distortion of lower symmetry was looked for, except any that an order of spins or orbitals brings, so the crystal may be unstable against one.", "The values with spin–orbit coupling rest on a further run, with no atom moved. All the others leave it out. In our tests on six compounds, our DFT code and VASP differed by 0.01 eV per atom on average in the coupling's effect on the formation energy.", "The hull is built from a list of measured and predicted phases of these elements, in the same method. Most of those were relaxed by a learned potential and then loosely by DFT, which in a few left the potential's cell as it was.", "The states at the Fermi level are averaged over about 0.1 eV.", "A label such as Se1 counts that element's sites, in the structure's order.", "The formation energy is relative to rhombohedral Sb, trigonal Te and trigonal Se.", "Our list of phases has no other structure of this formula, so none was compared."], "structure": {"cell": {"a": 6.763, "b": 3.866, "c": 6.637, "beta": 110.94}, "sites": [["Sb", "1a", 0, 0, 0], ["Te", "1e", 0.5, 0.5, 0], ["Se", "2m", 0.2365, 0, 0.7294], ["Se", "2n", 0.2613, 0.5, 0.2702]], "relaxed_in": "r²SCAN+rVV10", "before_relaxation": {"source": "a calculated one from the Alexandria database", "space_group": "P2/m", "cell": {"a": 6.833, "b": 3.919, "c": 6.929, "beta": 110.61}, "sites": [["Sb", "1a", 0, 0, 0], ["Te", "1e", 0.5, 0.5, 0], ["Se", "2m", 0.2398, 0, 0.7407], ["Se", "2n", 0.2591, 0.5, 0.2591]]}}, "values": {"formation_energy_eV_per_atom": -0.089, "energy_above_hull_meV_per_atom": 39, "cohesive_energy_eV_per_atom": 2.77, "band_gap_eV": 0.0, "states_at_fermi_level_per_eV_per_atom": 0.38, "unenhanced_sommerfeld_coefficient_mJ_per_K2_per_mol_of_atoms": 0.9, "density_g_per_cm3": 5.79, "volume_Å3_per_atom": 27.01, "magnetic_order": "none", "formation_energy_with_spin_orbit_eV_per_atom": -0.079, "band_gap_with_spin_orbit_eV": 0.0, "states_at_fermi_level_with_spin_orbit_per_eV_per_atom": 0.39, "dimensions_of_bonding": 2, "is_polar": false, "nearest_neighbours_Å": {"Sb–Se": 2.79, "Te–Se": 2.8}, "neighbours": {"Sb": "6 Se (4 at 2.79 and 2 at 2.80 Å) [SbSe₆ octahedron]", "Te": "6 Se (4 at 2.80 and 2 at 2.81 Å) [TeSe₆ octahedron]", "Se1": "1 Sb at 2.80 Å and 2 Te at 2.80 Å", "Se2": "2 Sb at 2.79 Å and 1 Te at 2.81 Å"}, "shortest_distances_of_other_pairs_Å": {"Sb–Sb": 3.87}, "lowest_mixture_of_other_formulas": [{"formula": "SbSe2", "space_group": "C2/m", "share_of_atoms": 0.5, "formation_energy_eV_per_atom": -0.242, "structure_is_by_analogy": true}, {"formula": "TeSe2", "space_group": "C2", "share_of_atoms": 0.5, "formation_energy_eV_per_atom": -0.014, "structure_is_from": "the Materials Project"}], "energy_above_that_mixture_meV_per_atom": 39}, "notes_on_the_results": {"notes": ["The strongest bonds, judged by their lengths, form layers, and the shortest contact between those is Se–Se at 3.54 Å.", "The relaxed crystal is itself among the listed phases, one from Alexandria.", "No moments survive from a start with parallel spins. The first, coarse run had moments, which died in the relaxation."]}, "run_times": {"relaxation_and_ground_state": ["The learned potential PET-MAD, first guess at the structure, which DFT may not use (6 atoms): 17 s on 4 vCPUs (AMD EPYC).", "Our DFT code, r²SCAN+rVV10 single point, 2 runs (6 atoms): 7 s (54 k-points, spin-polarised) and 9 s (224 k-points, light settings) on 4 vCPUs (AMD EPYC).", "Our DFT code, r²SCAN+rVV10 single point (6 atoms, 224 k-points, spin-polarised, light settings): 8 s on 16 vCPUs (AMD EPYC).", "Our DFT code, r²SCAN+rVV10 relaxation, 3 runs (6 atoms): from 14 s (240 k-points, spin-polarised, 8 steps) to 17 s (560 k-points, 6 steps) on 16 vCPUs (AMD EPYC), summing to 48 s.", "Our DFT code, r²SCAN+rVV10 single point with band energies (6 atoms, 270 k-points, bands at 401 k-points): 11 s on 16 vCPUs (AMD EPYC).", "Our DFT code, r²SCAN+rVV10 single point with density of states (6 atoms, 128 k-points, 1,024-point k-mesh for the density of states): 5 s on 16 vCPUs (AMD EPYC).", "Our DFT code, r²SCAN+rVV10+SOC single point with density of states (6 atoms, 128 k-points, 1,024-point k-mesh for the density of states): 23 s on 16 vCPUs (AMD EPYC).", "Together these used 28 vCPU-minutes."]}}